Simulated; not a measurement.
{"formula": "Sc4MgRhCu2", "space_group": "R-3m", "property": "orbital make-up of the electronic states", "method": {"name": "r²SCAN, with Löwdin's projections of the states", "program": "our DFT code", "known_error": "In our tests on 61 crystals, our DFT code and VASP agreed within 0.05 eV on a centre and 1 point on a share nine times in ten, but another choice of orbitals often changes a share by 10 to 60% of itself, and typically moves a centre by 0.1 eV, or by 0.3 for an early metal's d and 0.7 for a metal's p."}, "notes": ["Our DFT code projects the states on free atoms' orbitals, made orthogonal by Löwdin's method, and our own script averages over energy, so counts and shares are approximate.", "A shell's centre is the mean energy of the middle 80% of its filled states, over all its element's atoms, and its marks are the means around their 10% and 90% points. Its count includes its share of the bonds, so a formally empty shell has one too.", "Energies are from the Fermi level, and states are counted down to −12 eV, or −17 for Sc 3d. A shell may have gaps between its marks, so its centre is a mean and needn't be a level. Weight in a distant band can pull a mark far out, and the centre too.", "Densities of states are of both spins, and are converged to about 5%, except beside narrow peaks and in dips. Those at the Fermi level are averaged over about 0.1 eV, so beside a steep edge they take in its tail.", "The rest of the states lies in shells that aren't named, such as most elements' outer s, or in no orbital, as between the atoms. Most metals' empty p shells aren't projected on, so their neighbours' counts and shares take in part of that weight.", "The d shell of Sc is wide enough to take in part of the neighbours' states, so its weight in the filled states and at the Fermi level can be too high."], "structure": {"cell": {"a": 4.677, "c": 23.1}, "sites": [["Sc", "6c", 0, 0, 0.1323], ["Sc", "6c", 0, 0, 0.3849], ["Mg", "3a", 0, 0, 0], ["Rh", "3b", 0, 0, 0.5], ["Cu", "6c", 0, 0, 0.2591]], "relaxed_in": "r²SCAN", "starting_structure": "a calculated one from the Alexandria database"}, "values": {"filled_shells": {"Sc 3d": {"electrons_per_atom": 1.9, "centre_eV": -1.78, "lower_mark_eV": -3.7, "upper_mark_eV": -0.2}, "Rh 4d": {"electrons_per_atom": 8.4, "centre_eV": -2.87, "lower_mark_eV": -3.7, "upper_mark_eV": -2.0}, "Cu 3d": {"electrons_per_atom": 9.7, "centre_eV": -3.18, "lower_mark_eV": -3.6, "upper_mark_eV": -2.6}}, "states_at_the_fermi_level_per_eV_per_atom": 0.72, "mean_states_per_eV_per_atom_in_ranges_from_the_fermi_level": {"−1.5 to 0 eV": 0.57, "−0.3 to 0 eV": 0.73, "0 to 0.3 eV": 0.7, "0 to 1.5 eV": 0.84}, "shares_at_the_fermi_level_percent": {"Sc 3d": 61, "Cu 3d": 4, "Rh 4d": 4, "the rest": 31}, "states_at_the_fermi_level_per_eV_per_atom_of_its_element": {"Sc 3d": 0.89, "Rh 4d": 0.21, "Cu 3d": 0.13}}, "ground_state": {"method": "r²SCAN", "program": "our DFT code", "energy_above_hull_meV_per_atom": 37, "magnetic_order": "none"}, "notes_on_the_results": {"notes": ["Within 1.5 eV of the Fermi level the density of states, per eV and atom and averaged over about 0.1 eV, is highest (1.42) at the upper end of that range. Within 1.5 eV of the Fermi level it is lowest (0.33) at −1.15 eV."]}, "run_times": {"this_property": ["Our DFT code, r²SCAN single point with density of states (8 atoms, 9×9×9 k-mesh, 17×17×17 k-mesh for the density of states): 25 s on 16 vCPUs (AMD EPYC)."]}}